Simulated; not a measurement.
{"formula": "LaCuS2", "space_group": "P2_1/c", "property": "point defect", "of": {"defect": "interstitial S"}, "method": {"name": "HSE06 supercell at one k-point, with the atoms held where r²SCAN left them after a search in PBEsol, and corrected for its size", "program": "VASP 6.6.1, with our DFT code for the band gap and the permittivities, and pydefect 0.10.1 for the correction", "known_error": "This sort of defect wasn't checked systematically, but donors' levels deeper than 0.1 eV were 0.3 eV from measured ones on average, and anion vacancies' 0.5 eV."}, "notes": ["Charges from +2 to −2 were calculated, in a supercell of 48 atoms whose images lie 9.9 Å apart. There, at one mean-value k-point, away from Γ, VASP relaxed 16 defect structures with PBEsol, and then, with r²SCAN, the best at each charge that the defect held. A relaxation stops, often at its first step in the second functional, once it is predicted to gain under 4 meV more in the first or 8 meV in the second, and that gain is counted. One that runs out of steps may have up to 50 meV left. The size correction (after Kumagai and Oba) uses a static permittivity of 16.2 to 20.0 by axis.", "Only its likeliest places were calculated, so a lower one may have been missed. Only the nearest neighbours are listed, so longer bonds may be left out.", "The remaining notes are on the crystal's structure and ground state.", "A real form can lie above another if it is made at high pressure or temperature. DFT can also misrank two forms, as r²SCAN puts rutile above anatase, and hcp Co above bcc.", "r²SCAN puts Cu's and Ag's filled d levels too high, so such a compound's gap is typically 0.6 to 1.1 eV too narrow, and can close."], "caution": "Some of these results are doubtful; see the notes after them.", "structure": {"cell": {"a": 6.618, "b": 7.311, "c": 6.929, "beta": 98.05}, "sites": [["La", "4e", 0.1898, 0.0534, 0.301], ["Cu", "4e", 0.4258, 0.6608, 0.4496], ["S", "4e", 0.092, 0.7261, 0.4984], ["S", "4e", 0.4156, 0.1173, 0.725]], "relaxed_in": "r²SCAN", "starting_structure": "a measured one from the Crystallography Open Database"}, "values": {"host_band_gap_eV": 2.19, "stable_charges": null, "transition_levels": [{"charges": "0/-2", "above_valence_band_eV": null, "below_conduction_band_eV": null}]}, "ground_state": {"method": "r²SCAN", "program": "our DFT code", "energy_above_hull_meV_per_atom": 12, "magnetic_order": "none"}, "notes_on_the_results": {"notes": ["VASP then ran HSE06 on three of the defect's structures and on the perfect cell, with the atoms held. Those are the states that were stable in r²SCAN or might become so, and the hybrid hasn't tested any other charge. The valence-band top is the perfect cell's highest level, moved by r²SCAN's step from its k-point to the true top, and the gap of 2.2 eV is HSE06's by our DFT code.", "As the Fermi level rises through the gap, the defect's charge seems to go from 0 to −2. (0/−2) isn't settled: at a charge of −1, the search for a trapped hole found only one that has at most a quarter of its orbital on any one atom, and whose depth this method can't give. Such a carrier can still be a small polaron that one atom shares with its neighbours. By r²SCAN or r²SCAN+rVV10, with the self-interaction taken out, most that we examined had over two thirds of their orbital on seven atoms. Whatever that state's energy, the charges 0 and −2 cross 1.74 eV above the valence-band top and 0.45 eV below the conduction-band bottom. The charge of 0 may not be stable at all, since the state at a charge of −1 may lie lower. No positive state was found to be stable in the gap (though the crossing (+1/0) lies only 0.11 eV inside the valence band).", "Counting from the valence-band top, the study from r²SCAN's energies, in the same gap, has (0/−2) unsettled at 1.68 eV.", "At a charge of −2, it has 2 Cu at 2.24 to 2.26 Å and 3 La at 2.76 to 3.11 Å, and one Cu atom has moved 1.8 Å off its site. At a charge of 0, it has 1 S at 2.07 Å and 2 Cu at 2.26 to 2.32 Å, and one S atom has moved 1.0 Å away from it.", "Much of the conduction-band bottom lies on La, whose 4f levels r²SCAN misplaces, so the defect's levels are less sure than usual.", "The remaining notes are on the crystal's structure and ground state.", "The crystal lies 12 meV per atom above another structure of this formula, one from our own calculations in space group Pnma."]}, "run_times": {"this_property": ["Our DFT code, r²SCAN single point (16 atoms, 36 k-points): 17 s on 4 vCPUs (AMD EPYC).", "Our DFT code, HSE06 single point (16 atoms, 36 k-points): 2.6 min on 16 vCPUs (AMD EPYC).", "Our DFT code, r²SCAN single point with band energies (16 atoms, 60 k-points, bands at 4 k-points): 18 s on 4 vCPUs (AMD EPYC).", "Our DFT code, r²SCAN DFPT Γ-point phonons, permittivity and Born charges with their ground state (16 atoms, 48 k-points, 5×5×5 k-mesh for the density and further k-points of its own for the field's response): 2.1 min on 16 vCPUs (AMD EPYC).", "pydefect, finite-size charge corrections, 21 runs: 2 to 3 s each on 4 vCPUs, summing to 44 s.", "Its runs, timed or not, include those on the perfect crystal, and the semilocal search for the defect's structures."]}}